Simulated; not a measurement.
{"material": "amorphous Si₃₆N₃₄H₃₀ at 2.530 g/cm³", "nominal_atomic_percent": {"H": 30.0, "N": 34.0, "Si": 36.0}, "how_its_cells_were_made": "Learned potentials (NEPs) cooled 6 melts of about 127 atoms (starting temperature 3600 to 4000 K) at 8 to 34 K/ps, at the stated density. Of several coolings of each, the amorphous one of lowest energy was annealed by the learned potential PET-MAD. The amorphous ones were 1 from NEP89 and 5 from the NEP fitted to PBEsol. VASP, in r²SCAN+rVV10 without spin, then relaxed each glass's atoms at 0 K. Springs hindered gas molecules from forming while it was hot. The density is an input. So fast a quench leaves far more dangling bonds than a real film has, and the composition may really crystallise or unmix.", "cell": "Number 6 of 6. One cell's values scatter about the glass's.", "atoms_in_the_cell": {"H": 38, "N": 42, "Si": 45}, "structure": {"method": "A learned potential's quench, last relaxed in r²SCAN+rVV10 by our DFT code.", "cubic_cell_side_angstrom": 10.746, "positions_angstrom": {"H": [[5.1, 3.74, 1.99], [1.67, 9.26, 10.62], [2.07, 0.46, 1.84], [0.01, 6.79, 5.34], [5.47, 1.11, 3.72], [0.76, 3.67, 4.2], [8.99, 9.13, 9.57], [7.85, 2.77, 3.34], [1.41, 7.81, 6.91], [0.04, 7.7, 0.52], [6.26, 2.07, 1.76], [4.84, 7.02, 6.27], [2.22, 8.64, 8.22], [0.95, 10.29, 3.58], [3.06, 10.46, 9.25], [5.61, 10.01, 4.39], [3.26, 3.3, 7.46], [8.48, 8.42, 0.75], [9.23, 4.03, 3.02], [0.32, 0.9, 1.18], [5.54, 1.07, 0.09], [6.66, 0.13, 6.13], [1.61, 7.86, 2.35], [2.77, 1.56, 8.99], [3.7, 0.31, 0.19], [9.13, 0.66, 7.88], [0.63, 1.61, 9.4], [0.56, 5.44, 10.59], [0.98, 10.62, 8.07], [1.5, 4.62, 5.68], [9.73, 0.47, 9.86], [2.26, 3.24, 3.01], [10.61, 8.71, 4.68], [5.74, 8.47, 5.63], [4.23, 8.32, 5.17], [0.13, 8.3, 9.0], [4.23, 10.17, 2.1], [9.66, 8.04, 2.21]], "N": [[8.04, 9.1, 5.01], [7.14, 8.91, 7.74], [6.08, 8.92, 10.38], [4.09, 4.5, 5.37], [4.8, 2.99, 9.37], [5.32, 6.28, 3.53], [9.09, 5.69, 0.9], [2.88, 5.95, 7.33], [0.1, 5.66, 7.66], [4.45, 5.65, 10.33], [3.91, 7.77, 0.83], [10.51, 2.83, 7.22], [8.01, 6.39, 3.35], [2.85, 2.73, 0.58], [8.1, 6.68, 9.02], [9.66, 8.37, 7.08], [8.77, 2.09, 1.1], [6.55, 6.69, 0.81], [10.19, 1.71, 3.5], [0.05, 5.96, 3.14], [0.32, 3.53, 1.42], [5.58, 2.37, 6.5], [5.65, 5.37, 7.98], [7.74, 0.41, 3.32], [7.53, 6.61, 6.24], [4.73, 7.86, 8.73], [9.74, 3.67, 9.68], [2.37, 5.47, 1.66], [10.31, 0.22, 5.7], [7.51, 1.9, 9.32], [9.44, 4.84, 5.31], [8.3, 2.04, 5.75], [7.06, 4.48, 10.09], [8.06, 4.16, 7.51], [1.97, 6.69, 9.82], [4.83, 3.53, 2.94], [5.47, 0.21, 8.44], [2.59, 6.55, 4.33], [6.78, 4.33, 4.93], [1.79, 3.91, 9.05], [7.57, 0.01, 0.68], [6.41, 8.71, 2.43]], "Si": [[7.76, 5.97, 10.62], [6.57, 6.88, 2.52], [3.25, 1.18, 1.29], [10.27, 4.58, 0.32], [2.77, 1.49, 4.95], [5.18, 7.41, 10.43], [8.57, 8.29, 8.44], [7.21, 9.13, 0.82], [3.95, 3.0, 6.22], [0.12, 7.17, 6.74], [5.42, 4.57, 9.51], [5.4, 0.6, 6.73], [5.78, 1.53, 9.49], [7.28, 5.79, 7.73], [9.59, 1.41, 6.72], [10.33, 4.46, 3.88], [3.08, 2.84, 9.62], [0.96, 8.05, 10.17], [7.07, 8.27, 6.17], [4.46, 6.6, 7.62], [2.37, 10.09, 7.99], [8.11, 3.49, 9.21], [3.49, 10.29, 5.97], [1.64, 6.48, 2.89], [5.26, 4.65, 4.15], [9.65, 9.34, 5.61], [6.95, 9.76, 3.86], [7.06, 3.17, 6.15], [3.09, 6.3, 0.35], [7.94, 5.61, 4.9], [5.78, 9.27, 8.75], [0.36, 2.94, 8.85], [4.07, 7.42, 4.03], [7.45, 1.25, 1.86], [9.84, 4.42, 6.91], [10.32, 2.02, 1.79], [2.71, 5.45, 5.67], [4.37, 8.71, 2.17], [8.56, 1.7, 4.09], [2.02, 3.78, 1.66], [0.6, 0.75, 4.38], [8.52, 1.04, 10.45], [1.68, 5.57, 8.51], [4.32, 1.87, 3.22], [9.43, 6.6, 2.36]]}}, "density": {"method": "It's an input.", "g_per_cm3": 2.53}, "pressure": {"method": "The static pressure at that density, in r²SCAN+rVV10 by our DFT code.", "known_error": "It was within 1.5 GPa of VASP's in 19 films. It depends on the quench, and isn't a prediction of a deposited film's stress.", "gpa": 5.0}, "thermal_conductivity": {"method": "Calculated by the harmonic theory of Allen and Feldman, in r²SCAN+rVV10 without spin, by our plane-wave PAW DFT code. That relaxed the cell's atoms again at its volume, to 0.003 eV/Å, and found its force constants by perturbation theory, at 500 eV and the k-point (¼, ¼, ¼). They were interpolated to 4×4×4 wavevectors, with the long-ranged forces of the Born charges. A mode's diffusivity sums its couplings to the others by the heat flux, and we gave that sum's delta function a Gaussian's standard deviation of 1.8 meV, which is four spacings of the lower half of the modes. The modes have Bose–Einstein statistics, and the structure is frozen at every temperature. Anharmonicity, the long free paths of sound waves, any electrons' heat and a film's interfaces are left out.", "known_error": "It failed its check, and can read far too low. For 17 films of silicon nitride, silicon and carbon at room temperature, it gave a median 0.7 of the measured value, and 0.4 to 1.0 for eight in ten. It told them apart no better than one constant does. Hydrogenated silicon came out at a third of the measured value, and a bulk diamond-like carbon at under a tenth. Three carbon films read 0.8 to 1.5 at room temperature, and 0.4 to 0.9 at 100 K.", "at_300_k_w_per_m_k": 0.968, "along_x_y_and_z_at_300_k_w_per_m_k": [1.01, 0.891, 1.0], "by_temperature_w_per_m_k": {"100 K": 0.383, "150 K": 0.587, "200 K": 0.746, "250 K": 0.87, "300 K": 0.968, "400 K": 1.11, "500 K": 1.19, "600 K": 1.25}}, "dielectric_response": {"method": "Perturbation theory in r²SCAN+rVV10 by our DFT code, on a shifted 2×2×2 mesh, with the ions' part from the harmonic modes at Γ. One soft mode can dominate that part in a cell.", "known_error": "These weren't checked against measurements, and defect levels in a quenched cell's gap can inflate them. In 16 cells the electronic constant was a median 7% above that of a method in VASP, and the static one 11%.", "electronic_dielectric_constant": 4.39, "static_dielectric_constant": 7.73, "mean_born_charges_e": {"H": -0.43, "N": -2.54, "Si": 2.73}}, "run_times": ["r²SCAN+rVV10 relaxation, perturbation theory with a field and Allen–Feldman sums in our DFT code (125 atoms): 756 s on 16 vCPUs (AMD EPYC)."]}